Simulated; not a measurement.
{"property": "core-level binding energies and their shifts (XPS)", "surface": "bare Ta(110)", "species": "EtSH (ethanethiol), after a reaction on the surface. It is split into C2H5S (bonded to the surface's Ta) and H (bonded to the surface's Ta). Within the adsorbate 1 S–H bond opened.", "structure_from": "r²SCAN+rVV10 in our DFT code relaxed it, after a search with a learned potential. That search was for the whole adsorbate and met this product on the way, so other products may lie lower, and the barrier to it wasn't calculated. In that functional it lies at -4.71 eV from the clean slab and the free adsorbate.", "series": ["Core levels of the products of the adsorption of ethyl compounds, EtX, on bare Ta(110), changing the head group X", "Core levels of the products of the adsorption of EtSH on the close-packed faces of bare metals, changing the metal"], "slab": "The slab was cut from the bulk crystal, with 4 atomic layers. The lowest 2 are held at the bulk's places. Here its cell has 64 Ta, 2 C, S and 6 H in all, on 1.23 nm², which makes 0.81 of the added species per nm².", "definition": "A binding energy is the energy that takes one electron out of that atom's core shell, with the other electrons relaxed and the nuclei held, as in the main line of an X-ray photoelectron spectrum (XPS). It counts from the Fermi level. For a shift from a gas, the clean face's work function is added. A shift is this line less the other, so that a positive one is a higher binding energy. Its initial-state part is the change in the depth of the shell's Kohn–Sham level without a hole, and its final-state part is the rest, which is negative where the hole is better screened. Satellites, multiplets and vibrations are left out.", "method": "Plane-wave PAW DFT in VASP 6.6.1, in r²SCAN, RPBE and PBEsol, all on that one structure, with a cutoff of 450 eV, real-space projectors, Gaussian smearing of 0.15 eV, a shifted 3×3 mesh, and the Coulomb kernel cut off across the vacuum. The PAW files are Ta_pv, C, S_GW and H. Each energy is the difference of two self-consistent total energies, with and without the hole (ΔSCF). The hole is spherical and has no spin, and the rest of the core is frozen. The runs have no spin. The electron goes to the Fermi level. Our own classical correction, for a charge and its mirror image with the calculated dipole, takes out the repulsion of the hole's periodic images. Charges are Bader's, from critic2, and count the hole's own. They're only a rough guide to a shift, since a hole makes its atom's basin swell, and the border between two atoms of one element moves easily. So a species' gain of Bader electrons overstates what the hole draws from the slab, most of all where its atom is bonded to the surface. A bond here is a distance within about 0.4 Å of the sum of two covalent radii.", "scale": "The calculation gives only differences, so each functional is made to match one measured line of each element, which no shift depends on: S 2p3/2 at 170.2 eV in H2S gas (as given by Jolly, 1980); C 1s at 290.84 eV in CH4 gas (as given by Wang and Chong, 2025); Ta 4f7/2 at 21.6 eV from the Fermi level in tantalum (as given by the X-Ray Data Booklet).", "known_errors": "Our lab check was on faces of metals, clean and with atoms or small molecules. r²SCAN missed 19 measured shifts of the substrate's own top atoms by 0.07 eV on average, or 20% of their mean size (RPBE by 0.06 eV and PBEsol by 0.06 eV), and by 0.1 at most, and had the right sign in 15 of the 15 of 0.2 eV or more. It missed 34 binding energies by 0.20 eV on average, or 0.05% (RPBE by 0.26 eV and PBEsol by 0.27 eV), and by 0.7 at most. In a change of those from one species or surface to another it missed by 0.29 eV, or 23% of the changes' mean size. That met our own marks. It had no case like this one, with such a species on this sort of substrate, so these values' errors may be larger. On the molecules by which we chose the PAW files, r²SCAN's shifts differed on average from those of all-electron PySCF, whose whole core relaxes, by 0.29 eV for S (6%; 6 molecules; 0.05 eV in the final-state part alone), 0.05 eV for C (1%; 10 molecules; 0.03 eV in the final-state part alone) and 0.19 eV for Ta (6%; 3 molecules; 0.07 eV in the final-state part alone). In tests on Al, Cu or Ru, a line moved by 0.02 eV on average and 0.07 at most with the holes twice as far apart, at the same coverage (6 holes, in PBEsol); by 0.01 eV on average and 0.02 at most with a finer k-mesh (6 holes, in PBEsol); by 0.04 eV on average and 0.14 at most with a cutoff of 600 eV and exact projectors (6 holes, in r²SCAN). At the top of a tall species the holes' distance moved one by 0.11 eV. No thicker slab of a metal was tested. No shift of a surface species from a free molecule was checked against measurements, and such a one also has the error of the face's vacuum level. The lines are for this coverage, and include the field of the species in the other cells. In three PBEsol tests outside metals, a quarter of the coverage moved a line by 0.14 to 0.37 eV, or 14 to 27% of the species' change to the vacuum level. A line also depends on its structure: bonds 0.02 Å shorter moved one molecule's Hf 4f by 0.22 eV.", "substrate": {"about": "Its own lines are of a hole in a supercell of 64 atoms of the bulk crystal, at the slab's calculated lattice. The scales' crystals have lattices of their own, so even a pure metal's line can differ a little from the one that sets its scale.", "binding_energy_eV": {"Ta 4f7/2": {"r²SCAN": 21.57, "RPBE": 21.57, "PBEsol": 21.57}}, "clean_face's_work_function_eV": {"r²SCAN": 4.89, "RPBE": 4.66, "PBEsol": 4.88}, "work_function_with_the_species_in_r²SCAN_eV": 4.18}, "lines": [{"line": "S 2p3/2", "atom": "S1", "which_is": "S in C2H5S, bonded to C, and to 4 Ta of the surface", "atoms_like_it_with_itself": 1, "bond_lengths_ang": {"C": [1.85], "surface Ta": [2.42, 2.42, 2.73, 2.75]}, "height_over_the_clean_face's_outermost_heavy_atom_ang": 1.6, "binding_energy_eV": {"r²SCAN": 163.04, "RPBE": 163.1, "PBEsol": 163.14}, "shifts": [{"from": "free EtSH's S bonded to H and C", "eV": {"r²SCAN": -1.24, "RPBE": -1.4, "PBEsol": -1.19}, "initial-state_part_in_r²SCAN_eV": 2.26, "final-state_part_in_r²SCAN_eV": -3.5}], "in_r²SCAN": {"bader_charge_without_and_with_the_hole_e": [-0.89, -0.73], "species'_gain_of_bader_electrons_with_the_hole": 0.68, "correction_for_the_hole's_images_already_included_eV": 0.0}}, {"line": "C 1s", "atom": "C2", "which_is": "C in C2H5S, bonded to 2 H, C and S", "atoms_like_it_with_itself": 1, "bond_lengths_ang": {"H": [1.09, 1.09], "C": [1.51], "S": [1.85]}, "height_over_the_clean_face's_outermost_heavy_atom_ang": 3.4, "binding_energy_eV": {"r²SCAN": 285.0, "RPBE": 285.03, "PBEsol": 285.05}, "shifts": [{"from": "free EtSH's C bonded to 2 H, C and S", "eV": {"r²SCAN": -1.65, "RPBE": -1.78, "PBEsol": -1.65}, "initial-state_part_in_r²SCAN_eV": 1.21, "final-state_part_in_r²SCAN_eV": -2.86}], "in_r²SCAN": {"bader_charge_without_and_with_the_hole_e": [-0.15, -1.09], "species'_gain_of_bader_electrons_with_the_hole": 0.71, "correction_for_the_hole's_images_already_included_eV": -0.05}}, {"line": "C 1s", "atom": "C3", "which_is": "C in C2H5S, bonded to 3 H and C", "atoms_like_it_with_itself": 1, "bond_lengths_ang": {"H": [1.09, 1.09, 1.09], "C": [1.51]}, "height_over_the_clean_face's_outermost_heavy_atom_ang": 4.0, "binding_energy_eV": {"r²SCAN": 285.13, "RPBE": 285.18, "PBEsol": 285.1}, "shifts": [{"from": "free EtSH's C bonded to 3 H and C", "eV": {"r²SCAN": -0.88, "RPBE": -1.01, "PBEsol": -0.94}, "initial-state_part_in_r²SCAN_eV": 1.06, "final-state_part_in_r²SCAN_eV": -1.94}], "in_r²SCAN": {"bader_charge_without_and_with_the_hole_e": [-0.02, -1.13], "species'_gain_of_bader_electrons_with_the_hole": 0.46, "correction_for_the_hole's_images_already_included_eV": -0.12}}, {"line": "Ta 4f7/2", "atom": "Ta4", "which_is": "surface Ta bonded to H and 10 Ta, and to S of the species", "atoms_like_it_with_itself": 1, "bond_lengths_ang": {"H": [2.0], "Ta": "2.82 to 3.32", "species S": [2.73]}, "height_over_the_clean_face's_outermost_heavy_atom_ang": 0.1, "binding_energy_eV": {"r²SCAN": 22.2, "RPBE": 22.18, "PBEsol": 22.18}, "shifts": [{"from": "the substrate's own line", "eV": {"r²SCAN": 0.64, "RPBE": 0.61, "PBEsol": 0.61}, "initial-state_part_in_r²SCAN_eV": 0.73, "final-state_part_in_r²SCAN_eV": -0.09}], "in_r²SCAN": {"bader_charge_without_and_with_the_hole_e": [0.34, -0.37], "correction_for_the_hole's_images_already_included_eV": 0.0}}, {"line": "Ta 4f7/2", "atom": "Ta5", "which_is": "surface Ta bonded to H and 10 Ta", "atoms_like_it_with_itself": 2, "bond_lengths_ang": {"H": [2.04], "Ta": "2.78 to 3.35"}, "height_over_the_clean_face's_outermost_heavy_atom_ang": 0.0, "binding_energy_eV": {"r²SCAN": 22.04, "RPBE": 22.01, "PBEsol": 22.01}, "shifts": [{"from": "the substrate's own line", "eV": {"r²SCAN": 0.47, "RPBE": 0.44, "PBEsol": 0.44}, "initial-state_part_in_r²SCAN_eV": 0.57, "final-state_part_in_r²SCAN_eV": -0.1}], "in_r²SCAN": {"bader_charge_without_and_with_the_hole_e": [0.07, -0.62], "correction_for_the_hole's_images_already_included_eV": 0.0}}, {"line": "Ta 4f7/2", "atom": "Ta6", "which_is": "surface Ta bonded to 10 Ta, and to S of the species", "atoms_like_it_with_itself": 3, "bond_lengths_ang": {"Ta": "2.74 to 3.72", "species S": [2.42]}, "height_over_the_clean_face's_outermost_heavy_atom_ang": 0.0, "binding_energy_eV": {"r²SCAN": 21.97, "RPBE": 21.94, "PBEsol": 21.94}, "shifts": [{"from": "the substrate's own line", "eV": {"r²SCAN": 0.41, "RPBE": 0.37, "PBEsol": 0.37}, "initial-state_part_in_r²SCAN_eV": 0.46, "final-state_part_in_r²SCAN_eV": -0.05}], "in_r²SCAN": {"bader_charge_without_and_with_the_hole_e": [0.12, -0.59], "range_of_the_like_atoms'_initial-state_shifts_from_this_one_eV": [-0.01, 0.27], "correction_for_the_hole's_images_already_included_eV": 0.0}}], "agreement_of_the_functionals": {"shifts_whose_sign_they_agree_on": 6, "shifts_whose_sign_they_disagree_on": 0, "their_mean_span": "0.10 eV, or 11% of the shifts' mean size"}, "clean_face's_top_atoms'_binding_energies_in_r²SCAN_eV": ["Ta bonded to 10 Ta, 0.0 Å deep: 21.91", "Ta bonded to 14 Ta, 2.2 Å deep: 21.58"], "structure": {"about": "In Å, with z along the outward normal. The atoms with lines are numbered, and the rest of the species and the slab's nearest atoms follow.", "cell_ang": [[11.41, 0.0, 0.0], [-3.803, 10.757, 0.0], [0.0, 0.0, 22.0]], "atoms": ["S1 0.00 0.00 0.00", "C2 0.00 0.00 1.85", "C3 -1.41 0.05 2.38", "Ta4 -1.86 1.32 -1.49", "Ta5 6.67 1.39 -1.52", "Ta6 1.08 1.52 -1.54", "H -1.39 0.07 3.47", "H -1.93 0.96 2.04", "H -1.99 -0.81 2.06", "H 0.60 0.86 2.13", "H 0.52 -0.92 2.13", "H -3.26 2.31 -0.46", "Ta -1.07 -1.52 -1.55", "Ta 1.92 2.73 -3.86", "Ta 1.88 -1.32 -1.51", "Ta 3.84 1.33 -1.57", "Ta 7.60 2.70 -3.79", "Ta -0.03 4.08 -1.58", "Ta -0.95 2.69 -3.78", "Ta -2.85 0.01 -3.78", "Ta 5.70 0.01 -3.80", "Ta 7.56 -1.33 -1.58", "Ta 5.65 4.07 -1.58", "Ta -2.88 4.01 -1.52", "Ta 0.00 0.00 -3.78", "Ta 2.83 4.05 -1.55", "Ta 2.84 0.01 -3.79", "Ta 4.76 2.70 -3.81", "Ta 4.74 -1.36 -1.55"]}, "run_times": ["the ground state of a slab in VASP, in PBEsol and then RPBE and then r²SCAN (73 atoms): 2,794 s on 16 vCPUs (AMD EPYC).", "a core hole of a slab in VASP, in PBEsol and then RPBE and then r²SCAN, 6 runs (73 atoms): 1,710 to 3,428 s each on 16 vCPUs (AMD EPYC)."]}